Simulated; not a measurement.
{"formula": "PdO2", "space_group": "R-3m", "property": "spin–orbit splittings at the band edges", "method": {"name": "r²SCAN with spin–orbit coupling", "program": "dft", "known_error": "In our tests on 11 semiconductors with no atom heavier than tellurium, r²SCAN's split-off energies were typically 5% under the measured ones (in Carrier and Wei, arXiv:cond-mat/0403409), while its gaps are usually too narrow, and its spin splittings have had only one test against measurement (Sakano et al., arXiv:1205.3005)."}, "notes": ["The bands, and so the gap, were made self-consistent with spin–orbit coupling, with no atom moved.", "The crystal has an inversion, which with time reversal keeps every level twofold, so no band's spins are split.", "Coordinates of k are in the reciprocal axes of the conventional cell.", "The remaining notes are on the crystal's structure and ground state.", "In our tests on compounds of Rh, Ir, Pd, Pt or Au with oxygen or a halogen, the gap in r²SCAN+rVV10 was typically 30 to 50% narrower than HSE06's, which may itself be too wide."], "caution": "The crystal's structure or ground state is in some doubt; see the notes after the results.", "structure": {"cell": {"a": 3.048, "c": 12.755}, "sites": [["Pd", "3a", 0, 0, 0], ["O", "6c", 0, 0, 0.2573]], "relaxed_in": "r²SCAN+rVV10", "starting_structure": "a calculated one from the Open Quantum Materials Database"}, "values": {"r²SCAN_gap_without_the_coupling_eV": 1.35, "r²SCAN_gap_with_the_coupling_eV": 1.36, "valence_top_at": "near k = (0.12, 0, 1)", "conduction_bottom_at": "near k = (0.31, 0, 1)", "valence_spin_splitting_meV": 0, "valence_spin_splitting_coefficient_α_eV_Å": 0, "conduction_spin_splitting_meV": 0, "conduction_spin_splitting_coefficient_α_eV_Å": 0}, "ground_state": {"method": "r²SCAN+rVV10", "program": "dft", "energy_above_hull_meV_per_atom": 34, "magnetic_order": "none"}, "notes_on_the_results": {"notes": ["Without the coupling, neither edge is a threefold level that lies clear of the other bands, so no split-off energy is given.", "The remaining notes are on the crystal's structure and ground state.", "The crystal's relaxation began in space group C2/m with 3 atoms in the primitive cell, and ended within 0.03 Å of the higher symmetry of space group R-3m.", "The crystal lies 34 meV per atom above another structure of this formula, one built by analogy with a form of PtO₂, in space group Pnnm."]}, "run_times": {"this_property": ["r²SCAN single point, 2 runs (3 atoms): 4 s (256 k-points) and 8 s (1,152 k-points) on 4 vCPUs (AMD EPYC).", "r²SCAN single point with band energies, 3 runs (3 atoms, 256 k-points): from 4 s (bands at 54 k-points) to 6 s (bands at 446 k-points) on 4 vCPUs (AMD EPYC), summing to 15 s.", "r²SCAN+SOC single point with band energies (3 atoms, 256 k-points, with a search for the band edges over many further k-points): 7 s on 4 vCPUs (AMD EPYC).", "Together these used 2.3 vCPU-minutes."]}}